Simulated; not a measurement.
{"material": "amorphous Ta₄₂Hf₃₀Sr₁₅Zr₁₃ oxide", "nominal_atomic_percent": {"Hf": 9.8, "O": 67.32, "Sr": 4.9, "Ta": 13.73, "Zr": 4.25}, "how_its_cells_were_made": "The learned potential PET-MAD-S 1.6 cooled 6 melts of about 102 atoms (starting temperature 4400 to 4500 K) at 96 to 99 K/ps, with its pressure corrected to DFT's, to 45% of their starting temperature, and then to 300 K in a few ps. VASP, in r²SCAN+rVV10 without spin, then relaxed each glass's atoms and volume at 0 K. Springs kept the hot anions from pairing. So fast a quench leaves more disorder than a real glass has, and the composition may really crystallise or unmix.", "cell": "Number 5 of 6. One cell's values scatter about the glass's.", "atoms_in_the_cell": {"Hf": 10, "O": 68, "Sr": 5, "Ta": 14, "Zr": 4}, "structure": {"method": "A learned potential's quench, last relaxed in r²SCAN+rVV10 by our DFT code.", "cubic_cell_side_angstrom": 10.992, "positions_angstrom": {"Hf": [[4.19, 2.14, 2.68], [1.12, 3.04, 10.59], [4.93, 2.73, 5.82], [9.3, 9.44, 1.27], [8.3, 7.47, 8.94], [10.25, 5.88, 0.48], [1.21, 0.59, 2.17], [0.58, 7.47, 8.59], [3.46, 10.21, 4.01], [7.13, 0.26, 2.9]], "O": [[1.66, 0.57, 8.54], [8.65, 1.73, 2.76], [1.11, 5.68, 7.67], [8.73, 3.32, 8.67], [1.67, 4.37, 1.1], [7.91, 4.47, 4.14], [8.31, 9.0, 10.46], [9.62, 1.12, 6.21], [3.84, 5.76, 8.19], [10.22, 10.27, 3.1], [8.29, 3.34, 0.5], [5.78, 1.23, 1.95], [6.65, 7.01, 4.57], [5.1, 1.64, 7.47], [9.98, 8.43, 7.91], [3.1, 3.41, 6.51], [3.29, 0.33, 2.28], [10.23, 4.93, 2.21], [0.26, 10.19, 6.47], [5.66, 9.81, 9.63], [5.11, 7.81, 7.03], [7.31, 0.9, 4.75], [1.63, 9.47, 2.07], [10.52, 7.88, 1.19], [6.54, 1.3, 9.86], [0.92, 6.72, 10.41], [6.06, 4.35, 8.59], [7.02, 2.93, 6.23], [3.77, 5.53, 3.14], [1.25, 5.14, 4.09], [8.52, 6.36, 10.74], [10.71, 4.4, 10.21], [3.85, 10.01, 6.05], [0.8, 3.2, 8.18], [1.84, 1.09, 0.1], [7.55, 6.46, 7.27], [9.71, 4.19, 6.31], [5.62, 10.05, 3.79], [0.02, 2.36, 1.56], [4.36, 3.61, 1.19], [2.29, 8.3, 7.99], [0.05, 7.65, 4.22], [10.65, 2.78, 4.28], [2.86, 3.54, 9.62], [3.01, 6.58, 5.65], [3.96, 8.24, 3.44], [7.7, 9.27, 7.99], [10.71, 10.85, 0.78], [6.22, 5.99, 2.28], [1.42, 0.07, 4.19], [10.43, 1.82, 10.2], [4.12, 1.31, 4.64], [5.42, 4.99, 5.89], [7.75, 9.26, 2.54], [7.73, 0.56, 7.8], [8.16, 0.24, 0.56], [5.78, 8.44, 1.0], [2.05, 8.81, 4.92], [6.2, 7.03, 9.37], [3.2, 8.73, 10.72], [4.31, 6.29, 0.09], [2.1, 2.51, 2.92], [9.14, 9.31, 5.44], [2.11, 6.85, 1.73], [9.84, 6.14, 8.52], [9.7, 10.76, 9.01], [5.35, 3.42, 3.85], [0.71, 9.19, 10.01]], "Sr": [[9.13, 6.44, 5.29], [1.17, 1.55, 6.2], [3.99, 0.9, 9.62], [6.16, 10.28, 6.28], [6.54, 4.9, 0.05]], "Ta": [[9.21, 1.89, 0.9], [1.52, 8.31, 0.63], [4.98, 8.11, 10.45], [0.43, 0.14, 9.82], [3.34, 8.22, 6.5], [0.57, 3.79, 3.04], [7.47, 10.61, 9.56], [9.38, 10.33, 7.07], [2.54, 4.45, 7.96], [5.75, 5.93, 7.53], [0.05, 9.51, 4.62], [6.23, 5.16, 3.96], [3.39, 5.22, 1.36], [10.19, 4.29, 8.1]], "Zr": [[2.16, 6.95, 3.88], [8.66, 2.45, 4.96], [5.97, 8.13, 3.03], [6.95, 2.5, 8.21]]}}, "density": {"method": "The volume that VASP's r²SCAN+rVV10 gave after the learned potential's quench.", "known_error": "It was 4% from the measured density (root mean square) in 45 oxide glasses and dense films.", "g_per_cm3": 7.76}, "thermal_conductivity": {"method": "Calculated by the harmonic theory of Allen and Feldman, in r²SCAN+rVV10 without spin, by our plane-wave PAW DFT code. That relaxed the cell's atoms again at its volume, to 0.003 eV/Å, and found its force constants by perturbation theory, at 500 eV and Γ. They were interpolated to 4×4×4 wavevectors, with the long-ranged forces of the Born charges. A mode's diffusivity sums its couplings to the others by the heat flux, and we gave that sum's delta function a Gaussian's standard deviation of 1.1 meV, which is four spacings of the lower half of the modes. The modes have Bose–Einstein statistics, and the structure is frozen at every temperature. Anharmonicity, the long free paths of sound waves, any electrons' heat and a film's interfaces are left out.", "known_error": "It usually reads low, and it failed its check on films. For about 55 bulk oxide glasses at room temperature, it gave a median 0.8 of the measured value, and 0.65 to 1.1 for eight in ten. About a quarter of those were measured as diffusivities, which we multiplied by our own heat capacities. For 19 oxide and nitride films the median was 0.8 too, but that range was 0.5 to 1.6, and it predicted the changes between one laboratory's films no better than assuming none. In–Zn and In–Ga–Zn oxides read 0.45 to 0.75, and no oxide of Hf or Zr could be checked. Other temperatures are nearly unchecked, and the cold values can be much lower still, as Si₃N₄'s was at 100 K.", "at_300_k_w_per_m_k": 0.729, "along_x_y_and_z_at_300_k_w_per_m_k": [0.75, 0.757, 0.68], "by_temperature_w_per_m_k": {"100 K": 0.377, "150 K": 0.508, "200 K": 0.606, "250 K": 0.677, "300 K": 0.729, "400 K": 0.794, "500 K": 0.831, "600 K": 0.853}}, "dielectric_response": {"method": "Perturbation theory in r²SCAN+rVV10 by our DFT code, on a shifted 2×2×2 mesh, with the ions' part from the harmonic modes at Γ. One soft mode can dominate that part in a cell.", "known_error": "These weren't themselves checked against measurements. In 356 oxide cells both constants were a median 2% above those of a method in VASP, whose static constant erred by about 25% against measured oxides. That one was 1.6 to 1.8 times too high for five of nine films with much La or Zr, and only 0.4 to 0.6 of the four highest measured constants, those of Nb₂O₅, SrTa₂O₆, LaLuO₃ and a bismuth borate.", "electronic_dielectric_constant": 4.21, "static_dielectric_constant": 18.9, "mean_born_charges_e": {"Hf": 4.95, "O": -2.41, "Sr": 2.72, "Ta": 5.65, "Zr": 5.39}}, "run_times": ["r²SCAN+rVV10 relaxation, perturbation theory with a field and Allen–Feldman sums in our DFT code (101 atoms): 721 s on 16 vCPUs (AMD EPYC)."]}